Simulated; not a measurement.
{"formula": "YPO4", "space_group": "I4_1/amd", "property": "the electronic and static permittivities, Born charges and optical vibrations at Γ", "method": {"name": "the dielectric response, starting from the crystal as relaxed in HSEsol", "program": "our DFT code", "run_in": "HSEsol", "as_run": ["Our DFT code calculated the response to a field and the vibrations at Γ by perturbation theory in HSEsol, for the relaxed crystal."], "by_quantity": ["birefringence: HSEsol, of the electrons alone, at long wavelengths; in size", "refractive index: HSEsol, of the electrons alone, at long wavelengths"], "in_general": "Perturbation theory gives the electronic permittivity and, except in most magnets, the Born charges. Where it can't take the ground state's functional, another stands in. Harmonic vibrations give the ions' part. Against measurements, r²SCAN's electronic permittivity was typically 5% off (HSE06's 2%), at worst 31% high or 66% low, and the top frequency 3%. Across 120 crystals, r²SCAN's static permittivity was typically 4% off below 20, and 21% above. Our DFT code gives the electrons' response and force constants. A repeat uses VASP. Our own scripts take slopes where runs give only forces or Berry phases, impose symmetry and sum rules, find the modes, and apply Gonze and Lee's formulas."}, "notes": ["Our DFT code calculated the response to a field and the vibrations at Γ by perturbation theory in HSEsol, for the relaxed crystal."], "values": {"electronic_permittivity": 3.05, "static_permittivity": 8.3, "refractive_index": 1.745, "birefringence": 0.095, "lowest_optical_vibration_at_Γ_in_cm⁻¹": 119, "highest_vibration_at_Γ_without_the_longitudinal_shift_in_cm⁻¹": 1090, "highest_vibration_at_Γ_with_the_longitudinal_shift_in_cm⁻¹": 1218}, "structure": {"origin_choice": 2, "cell": {"a": 6.852, "c": 5.973}, "sites": [["Y", "4a", 0, 0.75, 0.125], ["P", "4b", 0, 0.25, 0.375], ["O", "16h", 0, 0.0751, 0.2149]], "relaxed_in": "HSEsol", "starting_structure": "a measured one from the Crystallography Open Database"}, "notes_on_the_results": {"notes": ["Electronic permittivity ε∞, with the ions held: 2.93 in the plane of a and b and 3.27 along c, with a mean of 3.05. Well below the gap and above the vibrations, the mean gives a refractive index of 1.745, and the birefringence is 0.095, with the higher index for a field along c.", "Born charges in e, as means over directions: Y +3.88, P +3.73 (principal values +3.41, +3.41 and +4.38), O −1.90 (principal values −2.88, −1.79 and −1.05).", "Static permittivity, with the ions free and the cell held: 7.92 in the plane of a and b and 8.96 along c, with a mean of 8.27. Of the 5.22 that the ions add to the mean, 2.42 comes from the vibration at 227 cm⁻¹ (kinetic energy 47% Y, 42% O and 11% P), 1.55 from that at 308 cm⁻¹ (49% Y and 45% O) and 0.49 from that at 1019 cm⁻¹ (59% O and 41% P). The polar vibrations' mean frequency, weighted by what each adds and taken over inverse squares, is 279 cm⁻¹.", "Optical vibrations at Γ, without the longitudinal shift, run from 119 to 1090 cm⁻¹, and number 33. The lowest one's kinetic energy is 100% O, and the highest one's 55% O and 45% P. With the field that a long polar wave brings, the highest frequency in any direction is 1218 cm⁻¹."]}, "run_times": {"this_calculation": ["Our DFT code, HSEsol DFPT Γ-point phonons with their ground state (12 atoms, 4×4×4 k-mesh): 5.1 min on 16 vCPUs (AMD EPYC).", "Our DFT code, HSEsol single point (12 atoms, 3×3×3 k-mesh): 11 s on 16 vCPUs (AMD EPYC).", "Our DFT code, HSEsol DFPT permittivity and Born charges with their ground state (12 atoms, 3×3×3 k-mesh, 4×4×4 k-mesh for the field's response in a reduced basis, 3×3×3 k-mesh for the exact exchange in that response): 5.7 min on 16 vCPUs (AMD EPYC).", "Together these used 2.9 vCPU-hours."]}}